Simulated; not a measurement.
{"subject": "Diffusion of one Nb adatom on Co(10-10)", "series": ["Adatoms on Co(10-10), in which the adatom changes", "Nb adatoms on metals' hcp (10-10) faces, in which the substrate's metal changes"], "substrate": "The cell has Co₆₄ and one adatom, in 10.06 × 8.18 Å at 90°, and is 23.1 Å high. It was cut from the hcp crystal (a = 2.516 Å in RPBE, and r²SCAN+rVV10's c/a of 1.626), with close-packed rows along x, and its lowest 24 atoms are held. In RPBE the slab's moments of over 0.3 μB are all parallel. The clean slab was relaxed in each semilocal method, also from one random shake, which found nothing lower by over 0.02 eV. No other reconstruction was tried, whatever the real face does.", "method": {"RPBE": "Plane-wave PAW in the DFT code, with a cutoff of 420 eV (the middle of a smooth one), 3 × 4 k-points shifted off Γ, Gaussian smearing of 0.15 eV extrapolated to zero, and a dipole correction. Spin is collinear, with a free moment. Each site and saddle is converged to 0.03 eV/Å on DFT's own forces, and each saddle's DFT curvature along its path is negative or nearly zero, unless a doubt says otherwise. Forces had an SCF tolerance of 1e-6 eV an atom, which is looser than the default. Each energy had the default, and the program's search for lower electronic states. In a magnetic slab that search keeps the order of the slab's moments.", "r²SCAN+rVV10": "Converged in the same way at its own lattice constant (-2.1%), with a cutoff of 510 eV. Its points began at RPBE's, and it had no search of its own for other sites or paths.", "search": "The learned potential PET-OMat-S v1.0.0, corrected to this case's 37 RPBE points, proposed the structures. From 8 unlike places it found 2 sites and traced 4 paths between sites, and 6 exchanges with one surface atom, of which DFT followed the lowest if it came within about 0.6 eV of the hops. Every energy here is DFT's, but which sites a saddle joins, and the stability of each point in other directions, rest on that corrected potential.", "left_out": "The energies have no zero-point or thermal part, and no spin–orbit coupling. The cell is neutral, and the surface has no defects but those named."}, "known_errors": ["Against 87 measured barriers on flat faces, mostly of metals, r²SCAN+rVV10's median error is 26% (0.08 eV), more often too high than too low, which misses our mark of 20%. Between cases that share an adatom or a substrate and differ by over 0.1 eV, it has the right order in 169 of 186 pairs, with a mean error of 47% of the mean difference. The measurements have errors too, and those of different laboratories sometimes differ severalfold. On the 67 that all three have, the median errors are 25% in r²SCAN+rVV10, 26% in PBEsol and 19% in RPBE.", "Against 26 measured adsorption energies of metal atoms, nearly all on metals, r²SCAN+rVV10's median error is 26% (0.53 eV; always guessing the measured median gives 15%), and it binds too strongly in 21. That misses our mark of 10%.", "A harder search from other starts, begun on another potential, was made for 24 random cases of this sort. It changed none of 31 barriers by over 0.03 eV, and 2 more had a value in only one of the searches. Rearranged structures are only met by chance, and it met one over 0.1 eV below the usual search's lowest in 1 of those cases. In one its lowest site was 1.6 eV (20%) higher.", "In 15 random cases on flat metals, two more layers with a finer k-mesh and more vacuum changed barriers by a mean of 0.01 eV (2% of their mean size) and at most 0.03 eV, and adsorption energies by a mean of 0.04 eV (1% or less of their mean size) and at most 0.14 eV. In 1 case the larger cell gave no barrier. In one more the two cells' lowest sites were unlike structures, 2.8 eV apart.", "In 11 random cases on flat metals, a wider cell changed barriers by a mean of 0.01 eV (3% of their mean size) and at most 0.07 eV, and adsorption energies by a mean of 0.04 eV (1% of their mean size) and at most 0.11 eV. In one more the two cells' lowest sites were unlike structures, 1.1 eV apart."], "meanings": "An adsorption energy is from the clean slab and the free atom, and is negative where the atom binds. A barrier for hopping is the highest saddle on the lowest route that was found from the adatom's lowest site to a copy of it, less that site's energy. A structure counts as rearranged, and not as a site, if an atom of the slab has left its place, or if the adatom lies over 2 Å below where it would touch the slab from above (by covalent radii). In an exchange the adatom takes a surface atom's place, and that atom becomes the adatom. Its barrier also counts from the lowest site.", "energies_eV": {"barrier for hopping, in the easiest direction": {"RPBE": 0.168, "r²SCAN+rVV10": 0.07}, "barrier for hopping, in any other direction": {"RPBE": 1.158, "r²SCAN+rVV10": 1.239}, "barrier for exchange with a surface atom": {"RPBE": 1.02, "r²SCAN+rVV10": 0.977}, "adsorption energy": {"RPBE": -5.633, "r²SCAN+rVV10": -5.706}}, "rates_per_second": {"about": "At 25, 100, 250 and 400 °C, for crossing one copy of that saddle from the site that its barrier counts from, by transition-state theory with no tunnelling or recrossing. Every method takes RPBE's prefactors, which treat the adatom alone, on a held slab, as a quantum harmonic oscillator. The prefactors haven't been checked against measurements, and an error of 0.1 eV in a barrier changes a rate 49-fold at 25 °C and 5.6-fold at 400 °C.", "hopping, in the easiest direction": {"prefactor": "3.1e12, 3.1e12, 3.1e12, 3.1e12 (from vibrations of 2.2, 2.4 and 6.1 THz at the site, and 1.7 and 6.1 THz across the saddle)", "note": "The barrier is under 3 kT from 25 °C in r²SCAN+rVV10, and from 400 °C in RPBE. The motion is then no longer by separate hops, and the rate is only a scale.", "RPBE": "4.5e9, 1.7e10, 7.5e10, 1.7e11", "r²SCAN+rVV10": "2.1e11, 3.5e11, 6.6e11, 9.3e11"}, "hopping, in any other direction": {"prefactor": "1.6e12, 1.6e12, 1.6e12, 1.6e12 (from vibrations of 2.2, 2.4 and 6.1 THz at the site, and 3.5 and 5.8 THz across the saddle)", "RPBE": "4.3e-8, 3.7e-4, 1.1e1, 3.4e3", "r²SCAN+rVV10": "1.8e-9, 3.0e-5, 1.9e0, 8.5e2"}, "exchange with a surface atom": {"prefactor": "3.1e12, 3.1e12, 3.1e12, 3.1e12 (assumed to be that for hopping in the easiest direction, so these rates may be tenfold off or more)", "RPBE": "1.8e-5, 5.2e-2, 4.7e2, 7.2e4", "r²SCAN+rVV10": "9.6e-5, 2.0e-1, 1.2e3, 1.5e5"}}, "routes_in_RPBE": {"barrier for hopping, in the easiest direction": "The route runs along the close-packed rows. On the corrected potential the route has 2 moves, of 1.4 and 1.1 Å, and advances by (2.5, 0.0) Å.", "barrier for hopping, in any other direction": "The route runs across the close-packed rows. On the corrected potential the route has 1 move, of 4.1 Å, and advances by (0.0, 4.1) Å.", "barrier for exchange with a surface atom": "On the corrected potential the Co atom that is pushed out ends 4.4 Å from where the adatom was, across the close-packed rows."}, "sites_and_saddles_in_RPBE": {"lowest site": {"place": "a long bridge, in the trough", "nearest_neighbours_A": "2 Co at 2.34, 1 Co at 2.42, 1 Co at 2.43", "height_over_the_clean_slab's_outermost_atom_A": 1.3, "most_displaced_atom_of_the_slab": "Co, by 0.07 Å", "adatom's_Bader_charge_e": 0.71, "adatom's_Hirshfeld_moment_muB_along_the_top_layer's": -0.98, "change_in_the_work_function_eV": -0.74, "atoms_around_the_adatom_A": "Nb 0.00 0.00 0.00; Co 1.31 0.00 -1.93; Co -1.34 0.00 -1.92; Co -0.02 -2.05 -1.29; Co -0.02 2.05 -1.29; Co 2.47 -2.04 -1.26; Co 2.47 2.04 -1.25; Co -2.51 -2.04 -1.26; Co -2.51 2.04 -1.26; Co -0.02 0.00 -4.12; Co 1.25 -2.04 -3.40; Co 1.25 2.04 -3.40; Co -1.29 -2.04 -3.39; Co -1.29 2.04 -3.39"}, "saddle of the hop in the easiest direction": {"energy_over_the_lowest_site_eV": 0.168, "place": "0.4 Å from a hollow of the trough", "nearest_neighbours_A": "1 Co at 2.19, 2 Co at 2.53", "height_over_the_clean_slab's_outermost_atom_A": 1.3, "most_displaced_atom_of_the_slab": "Co, by 0.23 Å", "adatom's_Bader_charge_e": 0.71, "adatom's_Hirshfeld_moment_muB_along_the_top_layer's": -1.1, "change_in_the_work_function_eV": -0.68, "adatom's_rough_share_of_the_motion_along_the_path": 0.94, "atoms_around_the_adatom_A": "Nb 0.00 0.00 0.00; Co 0.38 0.00 -2.16; Co -0.89 -2.01 -1.25; Co -0.89 2.01 -1.25; Co 1.58 2.00 -1.24; Co 1.58 -2.00 -1.24; Co -2.17 0.00 -1.86; Co 2.86 0.00 -1.88; Co 0.36 2.08 -3.40; Co 0.36 -2.08 -3.40; Co -3.40 2.05 -1.28; Co -3.40 -2.05 -1.28"}, "saddle of the hop in another direction": {"energy_over_the_lowest_site_eV": 1.158, "place": "a short bridge, on a row", "nearest_neighbours_A": "2 Co at 2.15", "height_over_the_clean_slab's_outermost_atom_A": 1.59, "most_displaced_atom_of_the_slab": "Co, by 0.15 Å", "adatom's_Bader_charge_e": 0.67, "adatom's_Hirshfeld_moment_muB_along_the_top_layer's": -1.12, "change_in_the_work_function_eV": -0.96, "adatom's_rough_share_of_the_motion_along_the_path": 0.75, "atoms_around_the_adatom_A": "Nb 0.00 0.00 0.00; Co 1.40 0.01 -1.63; Co -1.40 0.01 -1.63; Co 0.00 -2.02 -2.10; Co 0.00 2.03 -2.11; Co 0.00 0.01 -3.70; Co 2.54 -2.05 -2.22; Co -2.54 -2.05 -2.22; Co 2.54 2.07 -2.22; Co -2.54 2.07 -2.22; Co 3.78 0.01 -1.62; Co -3.78 0.01 -1.62"}, "saddle of the exchange": {"energy_over_the_lowest_site_eV": 1.02, "nearest_neighbours_A": "3 Co at 2.31", "height_over_the_clean_slab's_outermost_atom_A": 0.88, "most_displaced_atom_of_the_slab": "Co, by 1.60 Å, with its neighbours 2 Co at 2.29, 1 Nb at 2.31 Å", "adatom's_Bader_charge_e": 0.8, "adatom's_Hirshfeld_moment_muB_along_the_top_layer's": -0.87, "change_in_the_work_function_eV": -0.53, "adatom's_rough_share_of_the_motion_along_the_path": 0.51, "atoms_around_the_adatom_A": "Nb 0.00 0.00 0.00; Co 0.00 -2.30 0.12; Co 1.35 1.07 -1.54; Co -1.35 1.07 -1.54; Co 2.42 -1.10 -0.80; Co -2.42 -1.10 -0.80; Co 0.00 3.03 -0.86; Co 1.24 -1.04 -2.90; Co -1.24 -1.04 -2.90; Co -1.33 -3.17 -1.54; Co 1.33 -3.17 -1.54; Co 0.00 0.99 -3.69; Co -2.51 3.05 -0.85; Co 2.52 3.05 -0.85; Co 3.78 0.96 -1.49; Co -3.78 0.96 -1.49"}, "end of the exchange": {"nearest_neighbours_A": "1 Co at 2.51, 1 Co at 2.52, 2 Co at 2.59, 2 Co at 2.63, 2 Co at 2.66, 1 Co at 2.68", "height_over_the_clean_slab's_outermost_atom_A": 0.24, "most_displaced_atom_of_the_slab": "Co, by 2.67 Å, with its neighbours 1 Co at 2.31, 1 Co at 2.32, 1 Co at 2.37, 1 Nb at 2.66 Å", "place": "in the place of the atom that it pushed out", "adatom's_Bader_charge_e": 0.87, "adatom's_Hirshfeld_moment_muB_along_the_top_layer's": -0.88, "change_in_the_work_function_eV": -0.37, "atoms_around_the_adatom_A": "Nb 0.00 0.00 0.00; Co 1.32 1.95 -0.88; Co -1.32 1.95 -0.88; Co 2.58 -0.11 -0.22; Co -2.58 -0.11 -0.22; Co 1.25 -0.13 -2.31; Co -1.26 -0.13 -2.31; Co -0.07 -2.42 1.10; Co 1.31 -2.17 -0.81; Co -1.33 -2.17 -0.83; Co 0.00 1.92 -3.01; Co 0.00 -2.15 -3.02; Co 0.00 3.89 -0.25"}, "other site 1": {"energy_over_the_lowest_site_eV": 0.158, "place": "a hollow of the trough", "nearest_neighbours_A": "1 Co at 2.18, 2 Co at 2.61", "height_over_the_clean_slab's_outermost_atom_A": 1.3, "most_displaced_atom_of_the_slab": "Co, by 0.25 Å", "adatom's_Bader_charge_e": 0.71, "adatom's_Hirshfeld_moment_muB_along_the_top_layer's": -1.11, "change_in_the_work_function_eV": -0.66, "atoms_around_the_adatom_A": "Nb 0.00 0.00 0.00; Co -0.11 0.00 -2.18; Co 1.13 2.00 -1.24; Co 1.13 -2.00 -1.24; Co -1.34 1.99 -1.23; Co -1.34 -2.00 -1.23; Co 2.40 0.00 -1.86; Co -2.61 0.00 -1.87; Co -0.11 2.08 -3.40; Co -0.11 -2.08 -3.40"}}, "clean_surface": {"work_function_eV": {"RPBE": 4.54, "r²SCAN+rVV10": 4.82}, "top_layer's_d_band_centre_from_the_Fermi_level_eV": {"RPBE": {"Co": -1.37}}, "largest_Hirshfeld_moment_of_an_atom_muB": {"RPBE": 1.88, "r²SCAN+rVV10": 1.96}}, "free_atom": {"moment_muB": {"RPBE": 5.0, "r²SCAN+rVV10": 5.0}}, "run_times": ["r²SCAN+rVV10 relaxation of a bulk metal in the DFT code (2 atoms): 14 s on 8 vCPUs (AMD EPYC).", "r²SCAN+rVV10 relaxation of a clean slab (64 atoms): 392 s on 16 vCPUs (AMD EPYC).", "RPBE relaxation of a bulk metal in the DFT code (2 atoms): 13 s on 8 vCPUs (AMD EPYC).", "RPBE relaxation of a clean slab, 2 runs (64 atoms): 38 to 169 s each on 16 vCPUs (AMD EPYC).", "search for sites and paths on the learned potential PET-OMat-S v1.0.0 (65 atoms): 88 s on 8 vCPUs (Intel Xeon).", "RPBE single points that steer the search in the DFT code, 5 runs (65 atoms): 16 to 21 s each on one H100.", "search for sites and paths on the learned potential PET-OMat-S v1.0.0, corrected to the DFT points so far, 7 runs (65 atoms): 209 to 402 s each on 8 vCPUs (AMD EPYC, Intel Xeon).", "RPBE points that settle a minimum, and its search for lower states, in the DFT code, 4 runs (65 atoms): 30 to 37 s each on one H100.", "RPBE points that settle a saddle, and its search for lower states, in the DFT code, 3 runs (65 atoms): 45 to 85 s each on one H100.", "RPBE single point of a clean slab, with the search for lower states, in the DFT code (64 atoms): 175 s on 16 vCPUs (AMD EPYC).", "RPBE states of a free atom in the DFT code (1 atoms): 17 s on 8 vCPUs (AMD EPYC).", "RPBE single points for the adatom's vibrations in the DFT code, 3 runs (65 atoms): 30 to 43 s each on one H100.", "r²SCAN+rVV10 single point of a clean slab, with the search for lower states, in the DFT code (64 atoms): 408 s on 16 vCPUs (AMD EPYC).", "r²SCAN+rVV10 states of a free atom in the DFT code (1 atoms): 89 s on 8 vCPUs (AMD EPYC).", "r²SCAN+rVV10 points that settle a minimum, and its search for lower states, in the DFT code, 2 runs (65 atoms): 57 to 64 s each on one H100.", "r²SCAN+rVV10 points that settle a saddle, and its search for lower states, in the DFT code, 3 runs (65 atoms): 83 to 172 s each on one H100."]}